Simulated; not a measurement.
{"formula": "Tb2S3", "space_group": "Pnma", "property": "electric field gradients and quadrupole couplings", "method": {"name": "r²SCAN", "program": "our DFT code", "known_error": "In our tests on 74 crystals, 83 quadrupole couplings of various elements lay typically 10% from the measured ones, and within 25% four times in five, though small ones can be far off."}, "notes": ["The gradients are for atoms at rest. Vzz is the tensor's principal value of largest size. A coupling is the size of eQVzz/h, for the isotope's tabulated quadrupole moment Q (Stone, IAEA, INDC(NDS)-0833, 2021). A site's number counts its element's sites in the structure's order.", "Any hyperfine field from the 4f moments of Tb is left out.", "The remaining notes are on the crystal's structure and ground state.", "Tb is calculated as trivalent, with its 4f electrons held in the core, so their moment and levels are left out. Its PAW file is pslibrary's, regenerated with an added f projector that was set by agreement with VASP."], "caution": "Some of these results are doubtful; see the notes after them.", "values": {"sites": {"Tb1": {"Vzz_1e21_V_per_m2": null}, "Tb2": {"Vzz_1e21_V_per_m2": null}, "S1": {"Vzz_1e21_V_per_m2": -3.97, "asymmetry": 0.3, "Vzz_axis": "along b", "isotope": "33S", "quadrupole_coupling_size_MHz": 6.66, "highest_NQR_line_MHz": 3.38}, "S2": {"Vzz_1e21_V_per_m2": 3.64, "asymmetry": 0.98, "isotope": "33S", "quadrupole_coupling_size_MHz": 6.1, "highest_NQR_line_MHz": 3.5}, "S3": {"Vzz_1e21_V_per_m2": -2.97, "asymmetry": 0.72, "Vzz_axis": "towards a neighbouring Tb", "isotope": "33S", "quadrupole_coupling_size_MHz": 4.99, "highest_NQR_line_MHz": 2.7}}}, "structure": {"cell": {"a": 7.329, "b": 3.901, "c": 15.232}, "sites": [["Tb", "4c", 0.1406, 0.25, 0.2046], ["Tb", "4c", 0.2659, 0.25, 0.9572], ["S", "4c", 0.0102, 0.25, 0.3924], ["S", "4c", 0.1508, 0.25, 0.7815], ["S", "4c", 0.3763, 0.25, 0.5677]], "relaxed_in": "r²SCAN", "starting_structure": "a calculated one from the Materials Project"}, "ground_state": {"method": "r²SCAN", "program": "our DFT code", "energy_above_hull_meV_per_atom": 5, "magnetic_order_without_4f_moments": "none"}, "notes_on_the_results": {"notes": ["In 10²¹ V/m², Vzz comes out as −9.41 (asymmetry 0.32) at Tb1 and −7.61 (asymmetry 0.43) at Tb2. That isn't given as a value, since the 4f electrons are frozen as a round shell, which leaves out their own gradient.", "By Löwdin's projections, S1's p orbital along the axis of Vzz holds 1.64 electrons, and the two across it 1.58 each on average; S2's p orbital along the axis of Vzz holds 1.55 electrons, and the two across it 1.60 each on average; S3's p orbital along the axis of Vzz holds 1.63 electrons, and the two across it 1.57 each on average. These counts move charge from anions to cations, so they compare only between sites with like neighbours, and to about 0.03 electron. In our tests an imbalance of under 0.2 electron followed the gradient poorly.", "Where the asymmetry is near 1, Vzz's sign and axis say little.", "The remaining notes are on the crystal's structure and ground state.", "The crystal lies 5 meV per atom above another structure of this formula, one from the Materials Project in space group Pnma too but with its atoms arranged differently.", "At its size, the gap in r²SCAN is typically 20 to 40% too narrow, by our tests, and can be under half the real one."]}, "run_times": {"this_property": ["Our DFT code, r²SCAN single point with electric field gradients (20 atoms, 100 k-points): 21 s on 4 vCPUs (AMD EPYC).", "Our DFT code, r²SCAN single point (20 atoms, 100 k-points): 33 s on 4 vCPUs (AMD EPYC).", "Together these used 3.6 vCPU-minutes."]}}